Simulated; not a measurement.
{"formula": "C16H22N8NiO10", "space_group": "P-1", "property": "band gap", "method": {"name": "HSE06, without phonons or spin–orbit coupling", "program": "dft", "known_error": "In our tests on 44 magnetic insulators of 3d metals, HSE06 missed the measured gap, mostly an edge of absorption, by 0.7 eV on average, and was usually too wide."}, "notes": ["Excitations within a partly filled d shell can absorb light far below this gap.", "Coordinates of k are in the reciprocal axes of the conventional cell.", "The remaining notes are on the crystal's structure and ground state.", "r²SCAN+rVV10 can choose the wrong magnetic order, or give one to a crystal that really has none."], "caution": "The crystal's structure or ground state is in some doubt; see the notes after the results.", "values": {"band_gap_eV": 4.13, "gap_type": "direct", "valence_top_at": "zone-boundary point k = (0, 0.5, −0.5)", "conduction_bottom_at": "zone-boundary point k = (0, 0.5, −0.5)", "least_direct_gap_eV": 4.13}, "structure": {"cell": {"a": 7.38, "b": 7.385, "c": 10.656, "alpha": 95.58, "beta": 95.19, "gamma": 116.16}, "sites": [["Ni", "1a", 0, 0, 0], ["C", "2i", 0.019, 0.7193, 0.4006], ["C", "2i", 0.1021, 0.8475, 0.7531], ["C", "2i", 0.1098, 0.684, 0.2991], ["C", "2i", 0.1231, 0.7601, 0.5236], ["C", "2i", 0.3017, 0.6891, 0.3195], ["C", "2i", 0.3127, 0.7618, 0.5468], ["C", "2i", 0.3998, 0.6563, 0.2085], ["C", "2i", 0.4009, 0.7258, 0.4439], ["O", "2i", 0.1756, 0.2744, 0.9463], ["O", "2i", 0.2516, 0.9541, 0.0301], ["O", "2i", 0.3039, 0.6326, 0.0977], ["O", "2i", 0.4195, 0.7117, 0.8614], ["O", "2i", 0.4307, 0.346, 0.7709], ["N", "2i", 0.0382, 0.1304, 0.1881], ["N", "2i", 0.0316, 0.7989, 0.6279], ["N", "2i", 0.1562, 0.2096, 0.3895], ["N", "2i", 0.1961, 0.1671, 0.2791], ["H", "2i", 0.0306, 0.6537, 0.2029], ["H", "2i", 0.1298, 0.2848, 0.6158], ["H", "2i", 0.2267, 0.3996, 0.0084], ["H", "2i", 0.2442, 0.8583, 0.7982], ["H", "2i", 0.2426, 0.8332, 0.065], ["H", "2i", 0.278, 0.2943, 0.8884], ["H", "2i", 0.369, 0.0747, 0.0817], ["H", "2i", 0.3916, 0.7904, 0.6429], ["H", "2i", 0.3816, 0.6774, 0.9447], ["H", "2i", 0.4388, 0.5984, 0.8211], ["H", "2i", 0.4516, 0.2729, 0.5398]], "relaxed_in": "r²SCAN+rVV10", "starting_structure": "a measured one from the Crystallography Open Database"}, "ground_state": {"method": "r²SCAN+rVV10", "program": "dft", "energy_above_hull_meV_per_atom": 211, "band_gap_eV": 2.8, "magnetic_order": "ferromagnetic", "kind_of_order_is_decided_in_this_method": false}, "notes_on_the_results": {"notes": ["Both edges belong to the minority spin.", "The valence bands are as high at the zone-boundary point k = (0, 0.5, 0), to within 0.01 eV.", "The remaining notes are on the crystal's structure and ground state.", "The magnetic order is undecided, since the lowest states are too close to rank with confidence. The spins lie 7.4 Å or more apart and hardly couple, so they would be paramagnetic at all but the lowest temperatures."]}, "run_times": {"this_property": ["HSE06 single point with band energies (57 atoms, 18 k-points, bands at 7 k-points, spin-polarised): 2.1 min on 32 vCPUs (Intel Xeon)."]}}